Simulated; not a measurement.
{"property": "migration barrier of a dopant or an impurity", "host": "InP", "host_structure": "zinc-blende", "guest": "Ni", "defect": "interstitial Ni", "charge": 0, "unpaired_electrons": 0, "choice_of_charge": "A rough first look in r²SCAN tried the charges +2, +1 and 0. This one was taken as the lowest of those over part of the gap. It needn't be the stable one at a given Fermi level.", "definition": "The highest point of the lowest path that was found on which the guest can travel without end in at least one direction, counted from the defect's lowest form (a form is a relaxed local minimum), at a fixed charge and spin. As for diffusion in equilibrium, the path needn't pass through that form, though a guest that starts there has to get out of it first. The guest may take a host atom's site while that atom stays beside it (within 3.3 Å for the lowest form, unless the path has a lower one, and about 4.7 Å on the way, or 0.3 Å more in the larger cell). It leaves out the energy to form the defect, and any trapping at others.", "method": "Plane-wave PAW DFT in our DFT code, on the host's r²SCAN lattice, with the supercell fixed and all atoms free. Forms were relaxed from many starts and joined by climbing-image elastic bands, in r²SCAN at 420 eV, in 64 sites with 2×2×2 k-points. The search then went on from its low forms and hops in 216 sites with one mean-value k-point. In all it took 50 relaxations and 21 bands in r²SCAN. r²SCAN's barrier is from single points on the deciding structures, at 520 eV with 2×2×2 k-points. HSE06's adds to each of those the change from r²SCAN to HSE06 in the 64-site cell, where both relaxed the forms and the bands. HSE06 had no search of its own. The barrier has no spin polarisation. Single points at 420 eV, with the searches' k-points, then tested the lowest form and the highest saddle against r²SCAN's triplet and, if that lay under 2.5 eV above, against a start with opposite spins. Warnings about magnetism can come from those. There is no zero-point, thermal, spin–orbit or added dispersion term.", "known_errors": "Against measured barriers of interstitials, r²SCAN missed 13 in covalent semiconductors, mostly silicon, by 0.11 eV on average (at worst 0.75 too low); 5 of H, Li and He in TiO₂, SnO₂ and In₂O₃ by 0.42 eV on average (at worst 1.15 too low); and 10 loosely measured ones, most in nitrides, by 0.43 eV on average (at worst 1.15 too low). HSE06 did about as well. None was of a halogen or in HfO₂, ZrO₂ or Al₂O₃, and a measured barrier can include trapping or be along a harder direction. The search can miss a lower form or path. A second one, with other random starts and twice the effort, moved 3 of 97 barriers by over 0.1 eV. VASP, on the same structures, came within 0.02 eV of 18 r²SCAN barriers of closed-shell defects in hosts with a gap, on average, and 0.11 at worst.", "migration_barrier_eV": {"r2SCAN": 0.75, "HSE06": 0.8}, "r2SCAN_barrier_is_for_travel": "in all three dimensions", "directions": {"about": "These are r²SCAN's as relaxed, and those by extent count from form A. Directions and planes are in the conventional cell, and stand for their equivalents, which together may span more dimensions than one path does. All but the lowest had a lighter search, and so are upper bounds.", "r2SCAN_barriers_by_extent_of_travel_eV": {"in all three dimensions": 0.78}}, "path": {"about": "Structures and energies here are r²SCAN's as relaxed, before the final single points, and energies count from form A. A letter stands for all of a form's copies by symmetry, and a hop may be taken either way. Up to five of the lowest forms are listed, with those on the path. Other atoms than those named may lie well off their sites.", "forms": {"A": {"r2SCAN_energy_eV": 0.0, "is": "Ni between the sites. Nearest to the guest are 3 P at 2.32 to 2.35 Å and 3 In at 2.63 to 2.65 Å."}, "B": {"r2SCAN_energy_eV": 0.75, "is": "Ni between the sites. Nearest to the guest are 1 In at 2.34 Å, 3 P at 2.35 to 2.37 Å and 2 In at 2.91 to 2.92 Å."}}, "hops": [{"hop": 1, "between": ["A", "A"], "largest_moves": "Ni by 2.7 Å", "r2SCAN_energies_along_it_eV": [0.0, 0.13, 0.64, 0.78, 0.65, 0.28, 0.08, 0.0], "is_the_highest": true}, {"hop": 2, "between": ["A", "A"], "largest_moves": "Ni by 1.5 Å", "r2SCAN_energies_along_it_eV": [0.0, 0.06, 0.17, 0.06, 0.0]}], "a_sequence_of_hops_that_repeats": [1, 2], "at_the_highest_saddle": "Nearest to the guest are 3 P at 2.33 to 2.47 Å, 1 In at 2.35 Å and 2 In at 2.88 Å."}, "r2SCAN_as_relaxed_by_sites_in_the_supercell_eV": {"64": 0.72, "216": 0.78, "64, for the larger cell's form and saddle": 0.72}, "structures": {"about": "The cells are the host's r²SCAN ones. The atoms are those within 4.5 Å of the guest, in Å from it, as r²SCAN relaxed them. The saddle needn't lie beside the lowest form.", "space_group": "F-43m (216)", "conventional_cell_ang": [[5.907, 0.0, 0.0], [0.0, 5.907, 0.0], [0.0, 0.0, 5.907]], "supercell_ang": [[0.0, -17.722, 0.0], [-17.722, 0.0, 0.0], [0.0, 0.0, -17.722]], "lowest_form": ["Ni 0.00 0.00 0.00", "P 1.95 -0.90 -0.89", "P -0.91 1.96 -0.88", "P -0.91 -0.89 1.97", "In 0.50 0.51 -2.53", "In 0.50 -2.53 0.52", "In -2.55 0.51 0.52", "P 2.02 2.04 2.05", "In 3.48 0.55 0.56", "In 0.53 3.49 0.56", "In 0.53 0.55 3.51", "P -0.99 -0.97 -3.94", "P -0.99 -3.95 -0.96", "In -2.44 -2.42 -2.41", "P -3.97 -0.97 -0.96"], "highest_saddle": ["Ni 0.00 0.00 0.00", "P -0.33 -2.26 -0.45", "P -0.33 0.45 2.26", "In 1.46 -1.30 1.30", "P 2.38 0.46 -0.46", "In -1.87 2.01 0.85", "In -1.87 -0.85 -2.01", "In 0.98 2.00 -2.00", "P -3.43 0.58 -0.58", "P -0.44 3.57 -0.57", "P -0.44 0.57 -3.57", "In -1.87 -3.81 0.90", "In -1.87 -0.90 3.81", "In 1.03 -3.80 -2.00", "In 1.03 2.00 3.80"]}, "warnings_in_any_run_including_those_set_aside": {"cutoff_below_recommended": "The cutoff of 420 eV is below the recommended 500 eV.", "neb_end_point": "The last end point is at least 0.690 eV higher than another geometry on the same side of the energy maximum, so the barrier from this end point is underestimated.", "lost_moment": "An atom or the cell lost its initial magnetic moment."}, "run_times": ["a first look at one charge, with several r²SCAN relaxations side by side, in our DFT code (65 atoms): 756 s on 16 vCPUs (AMD EPYC).", "a stretch of the search, which is many r²SCAN relaxations and elastic bands, in our DFT code, 2 runs (65 atoms): 406 to 6,026 s each on 16 vCPUs (AMD EPYC).", "r²SCAN single point, in our DFT code, 2 runs (65 atoms): 75 to 114 s each on 16 vCPUs (AMD EPYC).", "a stretch of the search, which is many r²SCAN relaxations and elastic bands, in our DFT code (217 atoms): 1,828 s on 32 vCPUs (AMD EPYC).", "r²SCAN single point, at the higher cutoff and on the finer mesh, in our DFT code, 2 runs (217 atoms): 433 to 537 s each on 16 vCPUs (AMD EPYC).", "relaxations in r²SCAN and then in HSE06, in our DFT code (65 atoms): 276 s on 16 vCPUs (AMD EPYC).", "elastic bands in r²SCAN and then in HSE06, with their ends' relaxations, in our DFT code (65 atoms): 1,480 s on 16 vCPUs (AMD EPYC).", "HSE06 single point, in our DFT code (65 atoms): 194 s on 16 vCPUs (AMD EPYC).", "r²SCAN single points that test a closed shell against spin-polarised states, in our DFT code (217 atoms): 574 s on 32 vCPUs (AMD EPYC).", "r²SCAN and HSE06 single points that test a closed shell against spin-polarised states, in our DFT code, 2 runs (65 atoms): 1,267 to 1,371 s each on 16 vCPUs (AMD EPYC)."]}